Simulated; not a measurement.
{"material": "amorphous Zn₅₈Sn₂₄Mg₁₈ oxide", "nominal_atomic_percent": {"Mg": 8.04, "O": 55.36, "Sn": 10.71, "Zn": 25.89}, "how_its_cells_were_made": "The learned potential PET-MAD-S 1.6 cooled 6 melts of about 100 atoms (starting temperature 3200 to 3700 K) at 71 to 81 K/ps, with its pressure corrected to DFT's, to 45% of their starting temperature, and then to 300 K in a few ps. VASP, in r²SCAN+rVV10 without spin, then relaxed each glass's atoms and volume at 0 K. Springs kept the hot anions from pairing. So fast a quench leaves more disorder than a real glass has, and the composition may really crystallise or unmix.", "cell": "Number 6 of 6. One cell's values scatter about the glass's.", "atoms_in_the_cell": {"Mg": 8, "O": 56, "Sn": 11, "Zn": 26}, "structure": {"method": "A learned potential's quench, last relaxed in r²SCAN+rVV10 by our DFT code.", "cubic_cell_side_angstrom": 10.655, "positions_angstrom": {"Mg": [[1.74, 6.18, 6.23], [5.82, 4.77, 9.27], [1.95, 2.12, 6.3], [3.48, 4.13, 0.96], [4.23, 4.55, 6.78], [9.76, 0.22, 5.71], [3.64, 9.96, 8.3], [7.82, 1.06, 2.23]], "O": [[7.26, 6.11, 10.02], [3.94, 0.79, 3.57], [8.54, 1.04, 4.32], [0.76, 6.3, 9.94], [9.97, 5.03, 1.57], [1.57, 0.44, 1.38], [5.78, 1.39, 5.76], [2.45, 8.3, 7.89], [4.73, 5.55, 0.28], [1.39, 2.9, 2.99], [10.55, 5.55, 7.0], [9.79, 4.05, 9.52], [4.13, 3.77, 2.92], [8.45, 6.29, 4.75], [8.32, 3.14, 6.84], [3.22, 0.65, 6.76], [3.51, 6.04, 5.12], [6.14, 4.2, 5.25], [3.02, 8.07, 2.89], [2.54, 8.25, 0.09], [1.09, 2.88, 7.89], [7.25, 4.8, 1.84], [9.61, 1.06, 9.41], [4.8, 3.33, 8.33], [1.81, 3.53, 10.55], [7.67, 7.5, 6.89], [3.13, 3.4, 5.47], [6.09, 8.84, 4.61], [5.64, 6.51, 3.19], [2.21, 0.07, 9.41], [10.4, 9.33, 10.26], [6.47, 2.31, 3.19], [7.76, 9.07, 9.72], [0.29, 10.44, 7.23], [8.16, 10.64, 7.11], [2.64, 5.44, 7.86], [6.37, 0.52, 0.91], [8.97, 3.66, 4.25], [7.17, 3.23, 9.83], [9.06, 8.96, 4.99], [5.13, 8.48, 8.79], [8.98, 10.18, 1.87], [0.91, 5.43, 4.48], [8.06, 7.41, 1.95], [3.58, 8.94, 5.59], [4.18, 2.3, 0.62], [10.08, 8.04, 8.05], [0.14, 2.24, 5.59], [0.49, 0.2, 4.02], [9.64, 2.11, 1.73], [0.84, 7.84, 5.53], [5.19, 0.44, 9.03], [0.36, 8.07, 2.22], [5.38, 8.28, 0.98], [2.36, 5.54, 1.96], [5.51, 5.91, 7.59]], "Sn": [[5.9, 9.67, 10.3], [9.63, 7.28, 6.18], [4.4, 7.67, 4.29], [9.28, 9.84, 8.53], [1.13, 8.17, 9.35], [7.36, 2.53, 5.07], [1.07, 4.58, 8.9], [8.67, 2.67, 8.69], [10.24, 2.12, 3.68], [2.51, 4.53, 3.79], [6.38, 6.53, 1.19]], "Zn": [[4.79, 1.69, 7.44], [10.01, 9.4, 3.31], [5.95, 4.43, 3.22], [10.34, 0.46, 0.78], [8.83, 5.27, 3.1], [6.84, 7.39, 8.61], [2.61, 1.44, 10.65], [6.87, 5.83, 6.06], [1.93, 9.23, 1.62], [7.25, 9.36, 6.05], [8.9, 8.6, 0.76], [0.67, 6.34, 1.26], [3.57, 7.02, 1.13], [4.54, 2.48, 4.47], [0.93, 1.11, 8.54], [8.52, 4.78, 0.22], [3.95, 7.0, 8.21], [4.5, 10.55, 5.24], [1.77, 9.41, 6.3], [5.58, 2.11, 9.99], [7.58, 7.86, 3.76], [5.04, 1.39, 2.08], [10.08, 4.03, 5.94], [1.32, 7.27, 3.72], [2.11, 0.93, 3.17], [0.39, 3.46, 1.19]]}}, "density": {"method": "The volume that VASP's r²SCAN+rVV10 gave after the learned potential's quench.", "known_error": "It was 4% from the measured density (root mean square) in 45 oxide glasses and dense films.", "g_per_cm3": 5.62}, "thermal_conductivity": {"method": "Calculated by the harmonic theory of Allen and Feldman, in r²SCAN+rVV10 without spin, by our plane-wave PAW DFT code. That relaxed the cell's atoms again at its volume, to 0.003 eV/Å, and found its force constants by perturbation theory, at 500 eV and Γ. They were interpolated to 4×4×4 wavevectors, with the long-ranged forces of the Born charges. A mode's diffusivity sums its couplings to the others by the heat flux, and we gave that sum's delta function a Gaussian's standard deviation of 1 meV, which is four spacings of the lower half of the modes. The modes have Bose–Einstein statistics, and the structure is frozen at every temperature. Anharmonicity, the long free paths of sound waves, any electrons' heat and a film's interfaces are left out.", "known_error": "It usually reads low, and it failed its check on films. For about 55 bulk oxide glasses at room temperature, it gave a median 0.8 of the measured value, and 0.65 to 1.1 for eight in ten. About a quarter of those were measured as diffusivities, which we multiplied by our own heat capacities. For 19 oxide and nitride films the median was 0.8 too, but that range was 0.5 to 1.6, and it predicted the changes between one laboratory's films no better than assuming none. In–Zn and In–Ga–Zn oxides read 0.45 to 0.75, and no oxide of Hf or Zr could be checked. Other temperatures are nearly unchecked, and the cold values can be much lower still, as Si₃N₄'s was at 100 K.", "cautions": ["Some of these results are doubtful; see the notes after them."], "at_300_k_w_per_m_k": 0.832, "along_x_y_and_z_at_300_k_w_per_m_k": [0.834, 0.829, 0.832], "by_temperature_w_per_m_k": {"100 K": 0.449, "150 K": 0.601, "200 K": 0.707, "250 K": 0.781, "300 K": 0.832, "400 K": 0.893, "500 K": 0.926, "600 K": 0.946}, "notes_on_the_results": {"cautions": ["In this cell, the Bragg reflections are near or over our limit for a glass, so there may be some crystalline order."]}}, "dielectric_response": {"method": "Perturbation theory in r²SCAN+rVV10 by our DFT code, on a shifted 2×2×2 mesh, with the ions' part from the harmonic modes at Γ. One soft mode can dominate that part in a cell.", "known_error": "These weren't themselves checked against measurements. In 356 oxide cells both constants were a median 2% above those of a method in VASP, whose static constant erred by about 25% against measured oxides. That one was 1.6 to 1.8 times too high for five of nine films with much La or Zr, and only 0.4 to 0.6 of the four highest measured constants, those of Nb₂O₅, SrTa₂O₆, LaLuO₃ and a bismuth borate.", "electronic_dielectric_constant": 4.05, "static_dielectric_constant": 13.4, "mean_born_charges_e": {"Mg": 2.08, "O": -2.04, "Sn": 3.87, "Zn": 2.12}}, "run_times": ["r²SCAN+rVV10 relaxation, perturbation theory with a field and Allen–Feldman sums in our DFT code (101 atoms): 696 s on 16 vCPUs (AMD EPYC)."]}